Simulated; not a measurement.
{"formula": "Cu2HgSnSe2S2", "space_group": "Fmm2", "property": "effective masses", "method": {"name": "r²SCAN without spin–orbit coupling or phonons, as the bare bands' conductivity masses, averaged over each edge's carriers at 300 K", "program": "The DFT code and BoltzTraP2 26.3.1", "known_error": "Our tests don't cover masses that fail their checks, or that are from a gap under 0.1 eV."}, "notes": ["Carrier masses, by BoltzTraP2 on the DFT code's bands in r²SCAN without spin–orbit coupling, whose gap is 0.07 eV. They are averaged over the carriers in all of a band edge's valleys at 300 K, with one relaxation time. The figures in these notes are only a guide, and aren't given as values.", "The remaining notes are on the crystal's structure and ground state.", "r²SCAN puts Cu's and Ag's filled d levels too high, so such a compound's gap is typically 0.6 to 1.1 eV too narrow, and can close."], "caution": "Some of these results are doubtful; see the notes after them.", "structure": {"cell": {"a": 8.085, "b": 8.092, "c": 11.226}, "sites": [["Cu", "8b", 0.25, 0.25, 0], ["Hg", "4a", 0, 0, 0.2313], ["Sn", "4a", 0, 0, 0.7334], ["Se", "8c", 0, 0.2435, 0.8793], ["S", "8d", 0.2387, 0, 0.5965]], "relaxed_in": "r²SCAN", "starting_structure": "a calculated one from the Open Quantum Materials Database"}, "values": {"electron_mass_mₑ": null, "hole_mass_mₑ": null}, "ground_state": {"method": "r²SCAN", "program": "dft", "energy_above_hull_meV_per_atom": 25, "magnetic_order": "none"}, "notes_on_the_results": {"notes": ["Electrons, whose edge lies at Γ: 0.094 mₑ along c, 0.12 along b and 0.14 along a, with a harmonic mean of 0.11. Their density-of-states mass, with all bands and valleys, is 0.10 mₑ. At the edge's own wavevector, the next band lies 2.30 eV higher. Among the states within 0.1 eV of the edge, that vertical distance falls to about 2.19 eV.", "Holes, whose edge lies at Γ: 0.85 mₑ along a, 1.04 along c and 1.41 along b, with a harmonic mean of 1.05. Their density-of-states mass, with all bands and valleys, is 1.82 mₑ. At the edge's own wavevector, the next band lies 0.04 eV lower. Among the states within 0.1 eV of the edge, that vertical distance falls to zero.", "With a gap under 0.1 eV the masses are unsure, since a slight error in the levels could close it, or change a light mass greatly."]}, "run_times": {"this_property": ["r²SCAN single point with band energies, 2 runs (8 atoms, 245 k-points): 21 s (bands at 1 k-point) and 25 s (bands at 58 k-points) on 4 vCPUs (AMD EPYC).", "r²SCAN single point with band energies, 5 runs (8 atoms, 245 k-points): from 15 s (bands at 255 k-points) to 25 s (bands at 320 k-points) on 16 vCPUs, summing to 97 s.", "BoltzTraP2, band interpolation and Boltzmann transport (8 atoms, 4 bands, 761 irreducible k-points): 22 s on 4 vCPUs (Intel Xeon).", "Together these used 30 vCPU-minutes."]}}